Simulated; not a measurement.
{"formula": "Ba3TiNb2O9", "space_group": "P-3m1", "property": "altermagnetism and spin splitting", "method": {"name": "r²SCAN+U (U = 1.4 eV on Ti)", "program": "dft", "known_error": "Its classing of a given order agreed with a second analysis for all 137 antiferromagnets in our tests, so it is as sure as the calculated order and structure."}, "notes": ["These values belong to the calculated collinear order, which may well not be the real one, and another order would have others.", "The remaining notes are on the crystal's structure and ground state.", "r²SCAN+U can choose the wrong magnetic order, or give one to a crystal that really has none."], "caution": "The crystal's structure or ground state is in some doubt; see the notes after the results.", "values": {"is_altermagnet": false, "largest_spin_moment_within_a_sphere_μB": 0.27}, "structure": {"cell": {"a": 5.754, "c": 7.051}, "sites": [["Ba", "1a", 0, 0, 0], ["Ba", "2d", "1/3", "2/3", 0.3358], ["Ti", "1b", 0, 0, 0.5], ["Nb", "2d", "1/3", "2/3", 0.8284], ["O", "3e", 0.5, 0, 0], ["O", "6i", 0.1664, 0.8336, 0.6663]], "relaxed_in": "r²SCAN+U (U = 1.4 eV on Ti)", "starting_structure": "a calculated one from the Alexandria database"}, "ground_state": {"method": "r²SCAN+U", "program": "dft", "energy_above_hull_meV_per_atom": 0, "magnetic_order": "antiferromagnetic", "kind_of_order_is_decided_in_this_method": false}, "notes_on_the_results": {"notes": ["In the calculated order, spins are opposed in 2/3 of the Ti–Ti pairs at 5.75 Å and in none at 7.05 Å. The real crystal's pattern can be another.", "It isn't an altermagnet, since a translation takes one spin's atoms to the other's, which makes the two spins' bands the same at every k-point. None of the orders that were searched is one.", "The remaining notes are on the crystal's structure and ground state.", "The magnetic order is undecided, since the lowest states are too close to rank with confidence.", "The ground state's Fermi level lies about 0.8 eV above a gap of about 2.7 eV, with 4 electrons between them for every 30 atoms.", "The crystal comes out as a metal with its U, which suits insulators: a U favours moments, and an order of charges or orbitals that would open a gap can be missed."]}}